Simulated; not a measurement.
{"about": "The threshold displacement energy is the least kinetic energy that one atom of a crystal has to be given for a defect to be left behind. It decides which ions and electrons damage the crystal in plasma etching, ion implantation and electron microscopy, and it depends strongly on the direction of the kick.", "case": "N on a threefold axis, bonded to 3 Si, in Si3N4 (β-Si₃N₄ structure), kicked in one direction (about 3° off the line of one of its bonds, away from that neighbour, 58° from pointing at a bonded neighbour)", "series": ["Displacing N on a threefold axis, bonded to 3 Si, in Si3N4 (β-Si₃N₄ structure), as the kick's direction (indexed in hexagonal axes) changes", "Displacing an atom X on a threefold axis, bonded to 3 A, in crystals A3X4 of the β-Si₃N₄ structure, with the kick's direction fixed (about 3° off the line of one of its bonds, away from that neighbour, 58° from pointing at a bonded neighbour), as the crystal changes"], "method": "Born–Oppenheimer molecular dynamics in r²SCAN, in VASP (plane waves to 400 eV, the PAW files Si_GW, N_GW_new, the Γ point alone, no spin, and Gaussian smearing of 0.1 eV), in a cell of 182 atoms at the lattice constants of r²SCAN. One atom of the relaxed crystal is given the kick, and our own velocity Verlet integrator moves the atoms on VASP's forces. Friction on the half of the atoms that lie farthest from the kick stands in for the rest of the crystal. A trajectory ends once every atom is back on a site of its own element, though not necessarily its first one, or once the damage has stopped changing. What is left is then relaxed, and counts as damage if an atom is still out of place and the cell lies over 0.5 eV above the perfect one. The kick is raised in strides of 20%, or more while no atom gets far, and the first stride that leaves damage is halved. Where an atom first went over 1.8 bonds and came back, at under two thirds of the threshold, the kicks 9.5% on either side are tried too.", "limits": "The nuclei are classical and start at rest, with no thermal or zero-point motion, which would blur the threshold. The electrons stay in their lowest state without spin, so excited states and doping play no part. The cell as a whole is neutral, though a vacancy and an interstitial in it can take opposite charges. Damage counts as lasting if it's still there at the end, however small the barrier to its healing, so much of it may not survive at room temperature. A stronger kick doesn't always leave more damage, and a narrow window of damage can be missed between the kicks that were tried, or below them.", "tests_of_the_method": "The cell's size, the friction and the rules for ending a trajectory were tested without DFT, on 180 thresholds in eight classical models of Si, diamond, SiC, GaN, CdTe, quartz and MgO, against longer runs in cells of about 4,000 atoms with no friction, and with the damage relaxed in both. Of the thresholds for any damage, 60% were the same and 86% within 20%, but 8% differed by over a factor of 1.5, and those for a vacancy and an interstitial did about as well. In the same models a search in steps of 9.5% found a lower window of damage in a tenth of the cases, a median 30% lower. The PAW files' errors at short range are from two free atoms' energy in r²SCAN, in VASP at 400 eV, less that with all electrons, in PySCF. Of 24 relaxed vacancy–interstitial pairs that were drawn at random (in Al2O3, AlN, GaAs, Ge, MgO, Si3N4, SiC, SiGe, SiO2), and run for 0.5 ps at about 250 K, 24 lasted. ", "lab_check": "In crystals of this sort these thresholds haven't been checked against measurements. In oxides, the same method's least thresholds for O came out 60% and 72% under two measured ones.", "crystal_in_r²SCAN": {"name": "Si3N4 (β-Si₃N₄ structure)", "axes_in_which_directions_are_indexed_Å": {"a": [7.602, 0.0, 0.0], "b": [-3.801, 6.584, 0.0], "c": [0.0, 0.0, 2.905]}, "volume_per_atom_Å³": 10.39, "masses_Da": {"Si": 28.08, "N": 14.01}, "shortest_distance_between_the_supercell's_images_Å": 13.2, "the_struck_atom's_bonds_Å": {"Si": [1.73, 1.73, 1.73]}, "the_struck_atom's_Bader_charge": -2.31, "mean_Bader_charges": {"Si": 3.08, "N": -2.31}}, "direction": {"name": "about 3° off the line of one of its bonds, away from that neighbour, 58° from pointing at a bonded neighbour", "unit_vector": [-0.083, 0.996, -0.033], "atoms_near_its_line": [{"element": "Si", "ahead_Å": 0.8, "aside_Å": 1.53}, {"element": "Si", "ahead_Å": 0.92, "aside_Å": 1.46}, {"element": "N", "ahead_Å": 2.5, "aside_Å": 1.21}, {"element": "N", "ahead_Å": 4.32, "aside_Å": 1.64}, {"element": "N", "ahead_Å": 4.42, "aside_Å": 1.36}]}, "threshold_displacement_energy_in_r²SCAN": {"for_any_lasting_damage": {"eV": 16.4, "between_eV": [15.7, 17.2]}, "for_a_vacancy_and_an_interstitial": {"eV": 16.4, "between_eV": [15.7, 17.2]}, "about": "Each is the middle of the two kicks that it lies between. The second needs an empty site: one that is left over when as many sites as possible are each given an atom of their own, within 0.8 of their shortest bond, or 0.65 for an atom of another element that has a nearer site. The second is usually sought up to three times the first, or 153 eV. The first also counts switched bonds and swapped atoms, if they cost over 0.5 eV. Either counts damage among any of the crystal's elements, and not only the struck one."}, "kicks_tried_in_r²SCAN": [{"kick_eV": 11.9, "outcome": "no damage: the crystal healed", "farthest_move_of_the_struck_atom_Å": 1.78, "most_kinetic_energy_of_another_atom_eV": 1.5, "fs": 92, "steps": 44, "drift_in_energy_as_percent_of_the_kick": 1.1}, {"kick_eV": 14.3, "outcome": "no damage: the crystal healed", "farthest_move_of_the_struck_atom_Å": 2.25, "most_kinetic_energy_of_another_atom_eV": 1.6, "fs": 180, "steps": 72, "drift_in_energy_as_percent_of_the_kick": 2.1}, {"kick_eV": 15.7, "outcome": "no damage: the crystal healed", "farthest_move_of_the_struck_atom_Å": 2.4, "most_kinetic_energy_of_another_atom_eV": 2.2, "fs": 190, "steps": 87, "drift_in_energy_as_percent_of_the_kick": 1.3}, {"kick_eV": 17.2, "outcome": "damage (empty sites: 1 N; atoms between sites or sharing one: 1 N; atoms that are shifted, but keep their neighbours: 1 Si)", "farthest_move_of_the_struck_atom_Å": 3.18, "most_kinetic_energy_of_another_atom_eV": 3.1, "stored_energy_eV": 8.47, "fs": 345, "steps": 117, "drift_in_energy_as_percent_of_the_kick": 1.6}], "course_of_the_weakest_damaging_kick_in_r²SCAN": {"kick_eV": 17.2, "columns": ["fs", "the struck atom's distance from its site, Å", "its kinetic energy, eV", "the cell's potential energy, eV"], "rows": [[2.98, 0.45, 14.6, 2.62], [3.78, 0.56, 13.51, 3.67], [5.46, 0.78, 11.33, 5.66], [8.29, 1.11, 8.69, 7.74], [11.5, 1.43, 6.84, 9.06], [17.7, 1.97, 4.44, 10.66], [26.35, 2.39, 0.45, 11.93], [38.96, 2.42, 0.51, 13.79], [59.05, 2.53, 0.15, 14.5], [89.37, 2.54, 0.38, 12.19], [131.22, 2.68, 0.61, 12.03], [194.38, 3.11, 0.14, 11.8], [292.62, 2.91, 0.0, 11.0]], "highest_potential_energy": {"eV": 14.62, "as_percent_of_the_kick": 85, "fs": 55.8, "the_struck_atom's_distance_from_its_site_Å": 2.52}, "most_kinetic_energy_of_another_atom": {"element": "N", "eV": 3.14, "fs": 26.3}, "closest_approaches_Å": {"N–N": 1.31, "N–Si": 1.49, "Si–Si": 2.44}, "error_of_the_PAW_files_for_two_free_atoms_that_close_as_percent_of_the_kick": {"N–N": 0.2, "N–Si": 0.2}}, "what_it_leaves_in_r²SCAN": {"kick_eV": 17.2, "the_struck_atom_ends": "on another site of its own element, 3.0 Å from its start", "empty_sites": [{"element": "N", "from_the_struck_atom's_site_Å": 0.0}], "atoms_out_of_place": 2, "those_atoms": [{"atom": "another N (number 78)", "moved_Å": 1.87, "nearest_site": "N", "from_that_site_Å": 1.87, "from_the_nearest_empty_site_or_its_periodic_image_Å": 4.22, "neighbours_Å": [["Si", 1.65], ["N", 1.67], ["Si", 1.99]]}, {"atom": "another Si (number 0)", "moved_Å": 1.23, "nearest_site": "Si", "from_that_site_Å": 1.23, "from_the_nearest_empty_site_or_its_periodic_image_Å": 2.96, "neighbours_Å": [["N", 1.65], ["N", 1.72], ["N", 1.72], ["N", 1.85], ["N", 2.22], ["Si", 2.61], ["Si", 2.62]], "note": "It keeps the neighbours that it started with."}], "atoms_that_took_a_like_atom's_site": 1, "stored_energy_eV": 8.47, "stored_as_percent_of_the_kick": 49}, "energies_by_method": {"about": "Single points in VASP, without spin, on the r²SCAN structures from the kick of 17.2 eV, each less the perfect cell's energy in the same method. They show how far the methods agree on the energies behind the threshold, and aren't thresholds themselves.", "potential_energy_of_its_highest_frame": {"r²SCAN": {"eV": 14.62}, "PBEsol": {"eV": 13.53, "percent_over_r²SCAN": -7.5}, "RPBE": {"eV": 13.59, "percent_over_r²SCAN": -7.1}, "HSE06": {"eV": 14.89, "percent_over_r²SCAN": 1.8}, "with_other_settings": {"r²SCAN on four k-points": {"eV": 14.62, "percent_over_r²SCAN": 0.0}}, "the_methods_agree_on_its_sign": true}, "energy_stored_in_the_relaxed_damage": {"r²SCAN": {"eV": 8.47}, "PBEsol": {"eV": 7.76, "percent_over_r²SCAN": -8.4}, "RPBE": {"eV": 7.79, "percent_over_r²SCAN": -8.1}, "HSE06": {"eV": 8.44, "percent_over_r²SCAN": -0.4}, "with_other_settings": {"r²SCAN on four k-points": {"eV": 8.48, "percent_over_r²SCAN": 0.1}}, "the_methods_agree_on_its_sign": true}, "spin": "In r²SCAN, a start from parallel moments on the atoms around the damage finds no lower state with spin."}, "projectiles_from_r²SCAN's_threshold_for_any_damage": {"about": "The least energy with which each could hand a free atom of this element 16.4 eV, in one head-on collision. These aren't a real ion's thresholds: it loses energy on its way in and pushes on several atoms at once, but in a compound can hand on more by way of another element's atom.", "ions_eV": {"H": 65.5, "He": 23.7, "B": 16.7, "F": 16.8, "Ar": 21.3, "As": 30.9, "Xe": 47.1}, "electron_keV": 95.7}, "structures": {"about": "Lengths are in Å, positions are Cartesian, and atoms are counted from 0.", "primitive_cell": {"symbols": ["Si", "Si", "Si", "Si", "Si", "Si", "N", "N", "N", "N", "N", "N", "N", "N"], "cell": [[7.6021, 0.0, 0.0], [-3.8011, 6.5836, 0.0], [0.0, 0.0, 2.9051]], "positions": [[-1.592, 5.0628, 2.1788], [5.3931, 1.5208, 0.7263], [3.5885, 3.9102, 0.7263], [0.2125, 2.6735, 2.1788], [1.3795, 5.431, 2.1788], [2.4215, 1.1527, 0.7263], [0.0, 4.3891, 2.1788], [3.8011, 2.1945, 0.7263], [2.3935, 0.2036, 2.1788], [1.4075, 6.38, 0.7263], [-2.428, 4.6126, 0.7263], [6.229, 1.9711, 2.1788], [2.7806, 4.409, 2.1788], [1.0204, 2.1746, 0.7263]]}, "struck_atom_of_the_primitive_cell": 6, "supercell_in_primitive_vectors": [[2, 1, 0], [1, -1, 1], [1, 0, -4]], "struck_atom_of_the_supercell": {"number": 6, "starts_at": [0.0, 4.389, 2.179]}, "supercell_after_the_kick_of_17.2_eV": {"symbols": ["Si", "Si", "Si", "Si", "Si", "Si", "N", "N", "N", "N", "N", "N", "N", "N", "Si", "Si", "Si", "Si", "Si", "Si", "N", "N", "N", "N", "N", "N", "N", "N", "Si", "Si", "Si", "Si", "Si", "Si", "N", "N", "N", "N", "N", "N", "N", "N", "Si", "Si", "Si", "Si", "Si", "Si", "N", "N", "N", "N", "N", "N", "N", "N", "Si", "Si", "Si", "Si", "Si", "Si", "N", "N", "N", "N", "N", "N", "N", "N", "Si", "Si", "Si", "Si", "Si", "Si", "N", "N", "N", "N", "N", "N", "N", "N", "Si", "Si", "Si", "Si", "Si", "Si", "N", "N", "N", "N", "N", "N", "N", "N", "Si", "Si", "Si", "Si", "Si", "Si", "N", "N", "N", "N", "N", "N", "N", "N", "Si", "Si", "Si", "Si", "Si", "Si", "N", "N", "N", "N", "N", "N", "N", "N", "Si", "Si", "Si", "Si", "Si", "Si", "N", "N", "N", "N", "N", "N", "N", "N", "Si", "Si", "Si", "Si", "Si", "Si", "N", "N", "N", "N", "N", "N", "N", "N", "Si", "Si", "Si", "Si", "Si", "Si", "N", "N", "N", "N", "N", "N", "N", "N", "Si", "Si", "Si", "Si", "Si", "Si", "N", "N", "N", "N", "N", "N", "N", "N"], "cell": [[11.4032, 6.5836, 0.0], [11.4032, -6.5836, 2.9051], [7.6021, 0.0, -11.6204]], "positions": [[-2.74, 5.5, 2.18], [5.41, 1.52, 0.73], [3.6, 3.91, 0.72], [0.27, 2.86, 2.18], [1.3, 5.26, 2.18], [2.42, 1.17, 0.73], [-1.6, 6.95, 2.18], [3.81, 2.19, 0.72], [2.39, 0.21, 2.18], [1.32, 6.32, 0.77], [-2.52, 4.64, 0.71], [6.25, 1.98, 2.18], [2.83, 4.42, 2.18], [1.03, 2.22, 0.73], [5.99, 5.08, -6.57], [12.99, 1.54, -7.99], [11.21, 3.91, -7.99], [7.8, 2.67, -6.55], [8.96, 5.41, -6.55], [10.01, 1.17, -8.0], [7.57, 4.38, -6.6], [11.4, 2.19, -8.0], [10.0, 0.21, -6.54], [8.92, 6.32, -8.03], [5.08, 4.63, -7.97], [13.76, 2.04, -6.53], [10.38, 4.42, -6.54], [8.63, 2.21, -7.99], [6.0, 5.06, -3.65], [12.99, 1.54, -5.08], [11.2, 3.92, -5.08], [7.8, 2.67, -3.64], [8.98, 5.42, -3.63], [10.02, 1.16, -5.09], [7.59, 4.38, -3.65], [11.39, 2.2, -5.07], [9.99, 0.2, -3.64], [8.99, 6.36, -5.09], [5.16, 4.62, -5.1], [13.85, 1.97, -3.63], [10.38, 4.41, -3.63], [8.61, 2.18, -5.09], [6.02, 5.06, -0.74], [13.01, 1.52, -2.18], [11.19, 3.91, -2.18], [7.82, 2.68, -0.74], [9.0, 5.44, -0.72], [10.02, 1.16, -2.19], [7.61, 4.4, -0.74], [11.41, 2.19, -2.18], [9.99, 0.2, -0.73], [9.01, 6.38, -2.18], [5.17, 4.61, -2.19], [13.83, 1.96, -0.71], [10.39, 4.41, -0.73], [8.62, 2.18, -2.19], [6.01, 5.06, 2.17], [13.0, 1.5, 0.74], [11.2, 3.91, 0.72], [7.83, 2.72, 2.15], [9.01, 5.43, 2.18], [10.02, 1.16, 0.71], [7.61, 4.43, 2.13], [11.41, 2.19, 0.73], [9.99, 0.22, 2.17], [9.05, 6.39, 0.73], [5.19, 4.6, 0.71], [13.86, 1.91, 2.2], [10.42, 4.42, 2.17], [8.63, 2.19, 0.7], [13.67, 4.99, -6.53], [20.62, 1.46, -7.97], [18.82, 3.92, -7.99], [15.46, 2.45, -6.54], [16.57, 5.38, -6.55], [17.64, 1.25, -8.07], [15.23, 4.3, -6.54], [19.06, 2.2, -7.99], [15.75, 0.48, -6.54], [16.64, 6.37, -8.0], [12.8, 4.6, -7.99], [21.47, 1.91, -6.53], [18.03, 4.43, -6.54], [16.34, 2.35, -8.07], [13.6, 5.07, -3.62], [20.61, 1.46, -5.1], [18.81, 3.92, -5.09], [15.42, 2.72, -3.61], [16.59, 5.44, -3.64], [17.64, 1.25, -5.01], [15.2, 4.43, -3.59], [19.06, 2.2, -5.08], [17.59, 0.22, -3.62], [16.61, 6.36, -5.1], [12.78, 4.61, -5.07], [21.45, 1.91, -3.65], [18.01, 4.43, -3.63], [16.33, 2.35, -5.0], [13.61, 5.07, -0.72], [20.59, 1.5, -2.19], [18.8, 3.91, -2.19], [15.41, 2.68, -0.71], [16.59, 5.43, -0.73], [17.61, 1.16, -2.16], [15.2, 4.4, -0.71], [19.01, 2.19, -2.19], [17.59, 0.2, -0.72], [16.62, 6.38, -2.18], [12.77, 4.62, -2.17], [21.43, 1.96, -0.74], [17.99, 4.41, -0.74], [16.22, 2.19, -2.16], [13.61, 5.07, 2.18], [20.6, 1.51, 0.72], [18.79, 3.91, 0.71], [15.42, 2.67, 2.19], [16.57, 5.43, 2.17], [17.62, 1.15, 0.73], [15.2, 4.38, 2.18], [19.01, 2.19, 0.72], [17.59, 0.2, 2.18], [16.63, 6.38, 0.73], [12.79, 4.61, 0.73], [21.43, 1.98, 2.17], [17.94, 4.36, 2.15], [16.22, 2.18, 0.74], [21.24, 5.07, -6.54], [28.24, 1.54, -7.97], [26.35, 3.83, -8.06], [23.03, 2.66, -6.53], [24.2, 5.45, -6.53], [25.22, 1.13, -7.99], [22.85, 4.38, -6.53], [26.62, 2.15, -7.99], [25.17, 0.19, -6.54], [24.23, 6.38, -7.99], [20.41, 4.61, -7.99], [29.08, 2.07, -6.54], [25.7, 4.47, -6.54], [23.86, 2.19, -7.98], [21.21, 5.06, -3.63], [28.24, 1.52, -5.1], [26.35, 3.82, -5.02], [23.02, 2.66, -3.63], [24.17, 5.42, -3.62], [25.23, 1.11, -5.07], [22.8, 4.38, -3.62], [26.61, 2.14, -5.09], [25.2, 0.16, -3.62], [24.23, 6.38, -5.07], [20.41, 4.61, -5.09], [29.03, 1.97, -3.63], [25.54, 4.36, -3.6], [23.86, 2.18, -5.08], [21.21, 5.06, -0.72], [28.19, 1.5, -2.19], [26.39, 3.9, -2.16], [23.01, 2.66, -0.73], [24.18, 5.42, -0.72], [25.22, 1.14, -2.18], [22.8, 4.38, -0.71], [26.6, 2.18, -2.18], [25.18, 0.21, -0.72], [24.22, 6.37, -2.17], [20.39, 4.6, -2.17], [29.03, 1.96, -0.74], [25.59, 4.41, -0.72], [23.83, 2.17, -2.18], [21.19, 5.08, 2.21], [28.2, 1.52, 0.72], [26.39, 3.91, 0.73], [23.01, 2.67, 2.18], [24.17, 5.41, 2.19], [25.22, 1.16, 0.73], [22.78, 4.38, 2.25], [26.6, 2.2, 0.73], [25.18, 0.21, 2.19], [24.2, 6.36, 0.74], [20.37, 4.62, 0.74], [29.04, 1.98, 2.17], [25.58, 4.41, 2.19], [23.82, 2.19, 0.73]]}}, "run_times": ["r²SCAN relaxation of the crystal's own cell in VASP (14 atoms): 129 s on 16 vCPUs (Intel Xeon).", "r²SCAN relaxation in VASP (182 atoms): 429 s on 32 vCPUs (AMD EPYC).", "a leg of a r²SCAN trajectory in VASP, 6 runs (182 atoms): 1,674 to 3,718 s each on 32 vCPUs (AMD EPYC, Intel Xeon).", "r²SCAN relaxation after a trajectory, in VASP (182 atoms): 800 s on 32 vCPUs (Intel Xeon).", "single points in VASP (r²SCAN, PBEsol, RPBE), 3 runs (182 atoms): 231 to 2,126 s each on 32 vCPUs (AMD EPYC).", "single point in VASP (r²SCAN), 4 runs (182 atoms): 249 to 482 s each on 32 vCPUs (AMD EPYC, Intel Xeon).", "single points in VASP (r²SCAN, HSE06), 3 runs (182 atoms): 1,313 to 1,671 s each on 32 vCPUs (AMD EPYC, Intel Xeon).", "r²SCAN single point in VASP, with Bader's charges by critic2 (182 atoms): 214 s on 32 vCPUs (AMD EPYC)."]}